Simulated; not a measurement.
{"formula": "Sr3V2O8", "space_group": "R-3m", "property": "Seebeck coefficient against doping and temperature", "of": {"carriers": "electrons"}, "method": {"name": "Boltzmann equation at a constant relaxation time, on r²SCAN's bands with spin–orbit coupling", "program": "The DFT code and BoltzTraP2 26.3.1", "known_error": "In our only tests with gaps over 1 eV in r²SCAN, on three oxides and TiCoSb, whose gaps reach 2.2 eV, it fell short of all 14 measured coefficients, typically by a third."}, "notes": ["BoltzTraP2 interpolated the bands from 114 k-points that symmetry leaves distinct, and misses further points near the edges by about 1 meV.", "Each mass is that of one parabolic band with as many electrons and the same conductivity or Seebeck coefficient.", "The values without an axis are for grains of all orientations side by side.", "While one sign of carrier conducts, the coefficient depends on how the relaxation time changes with energy, and not on its length. The second set of values has scattering in proportion to the density of states, which in doped crystals missed measurements by more, nearly always falling short, and sometimes had the wrong sign.", "Doping only moves the Fermi level in the static crystal's bands, which is crude at 10²¹ per cm³. Phonon drag and polarons are left out, and whether the crystal can be so doped or so heated isn't calculated.", "The remaining notes are on the crystal's structure and ground state.", "In our tests on thirteen oxides of pentavalent V, the gap in r²SCAN was from 13% narrower than the measured one to 30% wider, and more often wider."], "caution": "Some of these results are doubtful; see the notes after them.", "values": {"net_doping_per_cm3": [1e+18, 1e+19, 1e+20, 1e+21], "seebeck_coefficient_microvolt_per_K": {"300 K": [-694, -496, -300, -120], "600 K": [-768, -570, -372, -177], "900 K": [-810, -612, -414, -217]}, "seebeck_coefficient_with_scattering_by_density_of_states_microvolt_per_K": {"300 K": [-637, -439, -244, -70], "600 K": [-717, -519, -321, -128], "900 K": [-764, -566, -368, -171]}, "seebeck_coefficient_by_axis_microvolt_per_K": {"a": {"300 K": [-693, -495, -298, -118], "600 K": [-766, -568, -370, -176], "900 K": [-812, -613, -415, -219]}, "c": {"300 K": [-697, -499, -303, -124], "600 K": [-771, -573, -375, -180], "900 K": [-808, -609, -411, -213]}}, "conductivity_over_relaxation_time_1e18_per_ohm_m_s": {"300 K": [0.011, 0.11, 1.1, 9.3], "600 K": [0.0073, 0.073, 0.72, 6.3], "900 K": [0.0048, 0.048, 0.48, 4.3]}, "conductivity_over_relaxation_time_by_axis_1e18_per_ohm_m_s": {"a": {"300 K": [0.01, 0.1, 1.0, 8.9], "600 K": [0.007, 0.07, 0.69, 6.0], "900 K": [0.0046, 0.046, 0.46, 4.2]}, "c": {"300 K": [0.011, 0.11, 1.1, 9.9], "600 K": [0.0079, 0.079, 0.78, 7.0], "900 K": [0.0053, 0.053, 0.52, 4.7]}}, "fermi_level_above_the_conduction_band_bottom_eV": {"300 K": [-0.15, -0.09, -0.02, 0.06], "600 K": [-0.36, -0.24, -0.12, 0.02], "900 K": [-0.59, -0.42, -0.24, -0.05]}, "conductivity_mass_in_electron_masses": {"300 K": [2.6, 2.6, 2.7, 3.0], "600 K": [3.9, 3.9, 3.9, 4.4], "900 K": [5.8, 5.8, 5.9, 6.5]}, "seebeck_mass_in_electron_masses": {"300 K": [4.7, 4.7, 4.7, 4.5], "600 K": [4.2, 4.2, 4.2, 3.9], "900 K": [3.9, 3.9, 3.9, 3.7]}, "highest_power_factor_over_relaxation_time_1e10_W_per_m_K2_s": {"300 K": 14, "600 K": 20, "900 K": 20}, "doping_at_that_power_factor_per_cm3": {"300 K": 6e+20, "600 K": 9e+20, "900 K": 1e+21}, "seebeck_coefficient_at_that_power_factor_microvolt_per_K": {"300 K": -162, "600 K": -187, "900 K": -217}, "gap_of_these_bands_eV": 4.09}, "structure": {"cell": {"a": 5.609, "c": 20.119}, "sites": [["Sr", "3a", 0, 0, 0], ["Sr", "6c", 0, 0, 0.202], ["V", "6c", 0, 0, 0.4061], ["O", "6c", 0, 0, 0.322], ["O", "18h", 0.1659, 0.8341, 0.5652]], "relaxed_in": "r²SCAN", "starting_structure": "a measured one from the Crystallography Open Database"}, "ground_state": {"method": "r²SCAN", "program": "dft", "energy_above_hull_meV_per_atom": 0, "magnetic_order": "none"}, "notes_on_the_results": {"notes": ["The bands have a gap of 4.09 eV, against a gap of 4.10 eV without spin–orbit coupling.", "Within 0.3 eV of their bottom, the conduction bands have minima at the zone-boundary point k = (0.5, 0, 0.5) (3 valleys), at the zone-boundary point k = (0, 0, 1.5) (one valley, 0.22 eV higher) and at Γ (one valley, shared by 2 bands, 0.28 eV higher). Here k is in the reciprocal axes of the conventional cell. Valleys with a barrier of under 15 meV between them count as one.", "The highest power factor is sought among the dopings of 10¹⁷ to 10²¹ per cm³ that give the coefficient the carriers' own sign, and leave the Fermi level within 0.5 eV of the gap. At 900 K it is still rising at one of those limits."]}, "run_times": {"this_property": ["r²SCAN+SOC single point with band energies, 2 runs (13 atoms, 4×4×4 k-mesh): 17 s (bands at 32 k-points) and 44 s (bands at 122 k-points) on 16 vCPUs (AMD EPYC).", "BoltzTraP2, band interpolation and Boltzmann transport (13 atoms, 12 bands, 114 irreducible k-points): 5 s on 4 vCPUs (Intel Xeon).", "BoltzTraP2, band interpolation and search for valleys (13 atoms, 12 bands, 114 irreducible k-points): 2 s on 4 vCPUs (Intel Xeon).", "Together these used 17 vCPU-minutes."]}}